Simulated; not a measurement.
{"formula": "U2Ru3Si5", "space_group": "C2/c", "property": "relaxed structure and formation energy", "method": {"name": "r²SCAN", "program": "dft", "known_error": "On compounds of Pa to Cm in our tests, with or without rVV10, it missed over 50 measured formation enthalpies by 0.07 to 0.08 eV per atom and 147 volumes by 2.2% on average."}, "notes": ["A learned potential took the relaxation's first steps, and DFT finished it. No distortion of lower symmetry was looked for, except any that an order of spins or orbitals brings, so the crystal may be unstable against one.", "The values with spin–orbit coupling rest on a further run, with no atom moved and the spins started along c. All the others leave it out. With Pa to Cm we haven't tested the coupling's effect on the formation energy, which can differ much between functionals.", "The hull is built from a list of measured and predicted phases of these elements, in the same method. Most of those were relaxed by a learned potential and then loosely by DFT, which in a few left the potential's cell as it was.", "In our tests the cohesive energies of 22 transition metals missed by 0.4 eV per atom on average, and a compound carries its elements' errors in proportion.", "In our tests the cohesive energies of Th to Cm missed by up to 1 eV per atom.", "The states at the Fermi level are averaged over about 0.1 eV.", "A label such as Ru1 counts that element's sites, in the structure's order.", "The formation energy is relative to α-U, hcp Ru and diamond Si.", "Our list of phases has no other structure of this formula, so none was compared.", "A partly filled 5f shell has several states in r²SCAN, and a calculation can end in one that is up to 0.1 eV per atom above the lowest, with another gap and another ranking of the magnetic orders. In our tests, r²SCAN's volumes for metals with moments on uranium ran from 4% too small to 7% too large.", "The moments on uranium are the spins alone, without the orbital moment, which opposes the spin and is usually as large or larger. The real moments on uranium, and their order, may be quite different, and in many such metals they vanish.", "Uranium has no stable isotope, so this crystal is radioactive.", "DFT can miss strong correlation in the 5f bands of uranium, so the real states at the Fermi level may be quite different.", "r²SCAN can give a metal moments that are too large, or that the real one lacks, and can choose the wrong order."], "values": {"formation_energy_eV_per_atom": -0.712, "energy_above_hull_meV_per_atom": 0, "cohesive_energy_eV_per_atom": 6.03, "band_gap_eV": 0.0, "states_at_fermi_level_per_eV_per_atom": 0.55, "unenhanced_sommerfeld_coefficient_mJ_per_K2_per_mol_of_atoms": 1.3, "density_g_per_cm3": 9.3, "volume_Å3_per_atom": 16.42, "magnetic_order": "antiferromagnetic", "kind_of_order_is_decided_in_this_method": true, "net_moment_μB_per_formula_unit": 0.0, "formation_energy_with_spin_orbit_eV_per_atom": -0.72, "band_gap_with_spin_orbit_eV": 0.0, "states_at_fermi_level_with_spin_orbit_per_eV_per_atom": 0.6, "dimensions_of_bonding": 3, "is_polar": false, "nearest_neighbours_Å": {"Ru–Si": 2.37, "U–Si": 2.97}, "neighbours": {"U": "10 Si at 2.97 to 3.29 Å and 6 Ru at 3.06 to 3.41 Å", "Ru1": "6 Si at 2.41 to 2.58 Å, 2 Ru at 2.85 Å and 4 U (2 at 3.39 and 2 at 3.41 Å)", "Ru2": "5 Si at 2.37 to 2.49 Å, 4 U at 3.06 to 3.22 Å and 1 Ru at 3.16 Å", "Si1": "4 Ru (2 at 2.42 and 2 at 2.47 Å), 2 Si at 2.85 Å and 4 U (2 at 3.00 and 2 at 3.21 Å)", "Si2": "3 Ru (2 at 2.49 and 1 at 2.58 Å), 4 Si (2 at 2.54 and 2 at 2.85 Å) and 4 U (2 at 3.12 and 2 at 3.15 Å)", "Si3": "3 Ru (2 at 2.37 and 1 at 2.45 Å), 4 Si (2 at 2.50 and 2 at 2.85 Å) and 4 U (2 at 3.09 and 2 at 3.29 Å)", "Si4": "3 Ru (1 at 2.37, 1 at 2.41 and 1 at 2.44 Å), 2 Si at 2.50 and 2.54 Å and 4 U at 2.97 to 3.23 Å"}, "shortest_distances_of_other_pairs_Å": {"U–U": 3.88}, "lowest_mixture_of_other_formulas": [{"formula": "URu2Si2", "space_group": "I4/mmm", "share_of_atoms": 0.625, "formation_energy_eV_per_atom": -0.828, "structure_is_from": "the Materials Project"}, {"formula": "USi2", "space_group": "P6/mmm", "share_of_atoms": 0.225, "formation_energy_eV_per_atom": -0.427, "structure_is_from": "the Materials Project"}, {"formula": "RuSi2", "space_group": "Cmce", "share_of_atoms": 0.15, "formation_energy_eV_per_atom": -0.566, "structure_is_from": "the Materials Project"}], "energy_above_that_mixture_meV_per_atom": -14}, "structure": {"cell": {"a": 11.121, "b": 11.883, "c": 5.693, "beta": 119.15}, "sites": [["U", "8f", 0.2299, 0.1363, 0.2383], ["Ru", "4e", 0, 0.4998, 0.25], ["Ru", "8f", 0.0999, 0.145, 0.626], ["Si", "4e", 0, 0.0092, 0.25], ["Si", "4e", 0, 0.2831, 0.25], ["Si", "4e", 0, 0.7059, 0.25], ["Si", "8f", 0.1629, 0.4024, 0.1593]], "relaxed_in": "r²SCAN", "before_relaxation": {"source": "a calculated one from the Materials Project", "space_group": "C2/c", "cell": {"a": 11.165, "b": 11.806, "c": 5.709, "beta": 119.46}, "sites": [["U", "8f", 0.2313, 0.1367, 0.2369], ["Ru", "4e", 0, 0.4997, 0.25], ["Ru", "8f", 0.1003, 0.1445, 0.6351], ["Si", "4e", 0, 0.0138, 0.25], ["Si", "4e", 0, 0.2789, 0.25], ["Si", "4e", 0, 0.7043, 0.25], ["Si", "8f", 0.1638, 0.4009, 0.1653]]}}, "notes_on_the_results": {"notes": ["The relaxed crystal is itself among the listed phases, one from the Materials Project, and the Materials Project or the COD lists a sample in its space group."]}, "run_times": {"relaxation_and_ground_state": ["The learned potential PET-OMat, first guess at the structure, which DFT may not use (20 atoms): 13 s on 4 vCPUs (AMD EPYC).", "r²SCAN single point (20 atoms, 32 k-points, spin-polarised): 8.3 min on 4 vCPUs (AMD EPYC).", "r²SCAN single point, 12 runs: from 32 s (20 atoms, 144 k-points, light settings) to 10 min (20 atoms, 144 k-points, spin-polarised, light settings) on 16 vCPUs (AMD EPYC), summing to 56 min.", "r²SCAN single point, 2 runs (spin-polarised): 9.2 min (20 atoms, 288 k-points) and 14 min (40 atoms, 72 k-points, light settings) on 32 vCPUs (AMD EPYC).", "r²SCAN relaxation, with its SCF unconverged (20 atoms, 144 k-points, spin-polarised): 3.9 min on 16 vCPUs (AMD EPYC).", "r²SCAN relaxation (20 atoms, 144 k-points, spin-polarised, 9 steps): 24 min on 32 vCPUs (AMD EPYC).", "r²SCAN relaxation (20 atoms, 144 k-points, spin-polarised, 8 steps): 17 min on 16 vCPUs (AMD EPYC).", "r²SCAN single point, with its SCF unconverged (40 atoms, 72 k-points, spin-polarised, light settings): 14 min on 16 vCPUs (AMD EPYC).", "r²SCAN single point with band energies (20 atoms, 288 k-points, bands at 217 k-points, spin-polarised): 9.9 min on 16 vCPUs (AMD EPYC).", "r²SCAN single point with density of states (20 atoms, 75 k-points, 600-point k-mesh for the density of states, spin-polarised): 3.9 min on 16 vCPUs (AMD EPYC).", "r²SCAN+SOC single point with density of states (20 atoms, 75 k-points, 600-point k-mesh for the density of states): 31 min on 16 vCPUs (AMD EPYC).", "Together these used 62 vCPU-hours."]}}